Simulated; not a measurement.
{"formula": "AgHg2AlTe4", "space_group": "I-42m", "property": "point defect", "of": {"defect": "Hg on Al's site"}, "method": {"name": "r²SCAN+rVV10 supercell at one k-point, searched from several starting structures in PBEsol, corrected for its size, and set against HSE06's band edges", "program": "VASP 6.6.1, with our DFT code for the band edges and the permittivity, and pydefect 0.10.1 for the correction", "known_error": "This sort of defect wasn't checked systematically, but donors' levels deeper than 0.1 eV were 0.4 eV from measured ones on average, and anion vacancies' 0.6 eV; formation energies were 0.5 eV off for Schottky and Frenkel pairs, nearly all in halides, and a like calculation of neutral oxygen vacancies was 0.8 eV off."}, "notes": ["Charges from +3 to −1 were calculated, in a supercell of 48 atoms whose images lie 11.9 Å apart. There, at one mean-value k-point, away from Γ, VASP relaxed 14 defect structures with PBEsol, and then, with r²SCAN+rVV10, the best at each charge that the defect held. A relaxation stops, often at its first step in the second functional, once it is predicted to gain under 4 meV more in the first or 8 meV in the second, and that gain is counted. One that runs out of steps may have up to 50 meV left. The size correction (after Kumagai and Oba) uses a static permittivity of 14.5 to 18.3 by axis.", "The remaining notes are on the crystal's structure and ground state.", "The ground state's two gaps alone don't show whether spin–orbit coupling has inverted the bands.", "r²SCAN+rVV10 puts Cu's and Ag's filled d levels too high, so such a compound's gap is typically 0.6 to 1.1 eV too narrow, and can close.", "With spin–orbit coupling a gap in r²SCAN+rVV10 is usually too narrow, unless the bands are inverted, so it needn't be nearer the real one than the gap without."], "caution": "Some of these results are doubtful; see the notes after them.", "structure": {"cell": {"a": 6.433, "c": 12.531}, "sites": [["Ag", "2a", 0, 0, 0], ["Hg", "4d", 0, 0.5, 0.25], ["Al", "2b", 0, 0, 0.5], ["Te", "8i", 0.2401, 0.2401, 0.3834]], "relaxed_in": "r²SCAN+rVV10", "starting_structure": "a calculated one from the Alexandria database"}, "values": {"host_band_gap_eV": 0.97, "stable_charges": [0, -1], "transition_levels": [{"charges": "0/-1", "above_valence_band_eV": 0.13, "below_conduction_band_eV": 0.84, "kind": "probably a shallow acceptor"}], "formation_energy_with_fermi_level_at_valence_band_top_eV": {"0": 0.71, "-1": 0.84}, "formation_energy_with_fermi_level_in_mid_gap_eV": 0.35, "growth_for_these_energies": {"favours_the_defect": "most", "chemical_potentials_from_elements_at_0_K_eV": {"Hg": -0.32, "Al": -1.47}, "in_equilibrium_with": ["elemental Te", "solid HgTe from the Materials Project", "solid AgAlTe₂ from the Materials Project", "solid Ag₂Te from the Materials Project"]}, "opposite_growth": {"chemical_potentials_from_elements_at_0_K_eV": {"Hg": -0.01, "Al": -0.97}, "in_equilibrium_with": ["solid HgTe from the Materials Project", "solid AgAlTe₂ from the Materials Project", "solid Ag₃Hg from the Materials Project", "solid HgAl₂Te₄ from the Materials Project"], "adds_to_formation_energy_eV": 0.19}, "unpaired_electrons": {"0": 1, "-1": 0}}, "ground_state": {"method": "r²SCAN+rVV10", "program": "our DFT code", "energy_above_hull_meV_per_atom": 2, "magnetic_order": "none"}, "notes_on_the_results": {"notes": ["Aligned by the mean electrostatic potential, HSE06's valence-band top lies 0.25 eV below r²SCAN+rVV10's, and its conduction-band bottom 0.19 eV above r²SCAN+rVV10's, whose gap is 0.53 eV with the supercell's settings. These values leave out spin–orbit coupling, which narrows the ground state's gap by 0.21 eV. Unless it is said below, a deep level stays put while those edges move, so its depth changes by that edge's shift.", "At a charge of 0 the hole has a wide orbital made of the band's own states, so that hole's energy is counted from the valence-band top, and moves with it from r²SCAN to HSE06.", "At a charge of −1, it has 4 Te at 2.80 Å, where Al had 4 Te at 2.63 Å. At a charge of 0, with one unpaired electron, it has 4 Te at 2.79 to 2.82 Å, where Al had 4 Te at 2.63 Å.", "These energies put the crystal 2 meV per atom above its competing phases of other formulas, which is within the functional's error, so it is taken as level with them, which narrows the chemical potentials' range or fixes them.", "With the Fermi level at the valence-band top, the formation energy is 1.32 eV at a charge of +3, 0.96 eV at +2 and 0.75 eV at +1. By these runs those charges are never stable, and in a larger cell the defect may not keep them.", "With the Fermi level less than 0.13 eV below the conduction-band bottom its energy is below zero, so it would form until it had pushed the Fermi level back.", "The level (0/−1) is probably shallow, since nearly all of its depth is the correction for the cell's size. Only the nearest neighbours are listed, so longer bonds may be left out."]}, "run_times": {"this_property": ["Our DFT code, r²SCAN single point, 2 runs (8 atoms): 5 s (32 k-points) and 15 s (147 k-points) on 4 vCPUs (AMD EPYC).", "Our DFT code, r²SCAN single point with band energies, 3 runs (8 atoms): from 11 s (75 k-points, bands at 4 k-points) to 24 s (5×5×5 k-mesh, bands at 61 k-points) on 4 vCPUs (AMD EPYC), summing to 50 s.", "Our DFT code, HSE06 single point with band energies (8 atoms, 75 k-points, bands at 2 k-points): 68 s on 16 vCPUs (AMD EPYC).", "Our DFT code, HSE06 single point (8 atoms, 75 k-points): 53 s on 16 vCPUs (AMD EPYC).", "Our DFT code, r²SCAN DFPT Γ-point phonons, permittivity and Born charges with their ground state (8 atoms, 147 k-points, further k-points of its own for the field's response): 84 s on 16 vCPUs (AMD EPYC).", "pydefect, finite-size charge corrections, 17 runs: 2 to 4 s each on 4 vCPUs (AMD EPYC), summing to 39 s.", "Its runs, timed or not, include those on the perfect crystal, and any on an element, but not those behind its hull of competing phases."]}}